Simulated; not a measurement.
{"formula": "Ca2MnGaO5", "space_group": "Ima2", "property": "magnetic moments under pressure", "method": {"name": "r²SCAN+U (U = 1.7 eV on Mn), from cells of slightly less and more volume with the shape and atoms relaxed, at 0 K", "program": "dft", "known_error": "In our tests of r²SCAN on three strongly magnetic metals, the net moment's fall with pressure was within 12% of the measured one in two of them, but three times too small in YFe₂, and in 29 crystals whose d ln m/d ln V was 1 or more, another meta-GGA found no magnetic order in half, and typically differed by a factor of two in the rest."}, "notes": ["The remaining notes are on the crystal's structure and ground state.", "r²SCAN+U can choose the wrong magnetic order, or give one to a crystal that really has none."], "caution": "The crystal's structure or ground state is in some doubt; see the notes after the results.", "values": {"log_moment_slope_with_log_volume": 0.22, "hydrostatic_bulk_modulus_GPa": 137}, "structure": {"cell": {"a": 14.937, "b": 5.555, "c": 5.318}, "sites": [["Ca", "8c", 0.1091, 0.0272, 0], ["Mn", "4a", 0, 0, 0.4882], ["Ga", "4b", 0.25, 0.5678, 0.031], ["O", "4b", 0.25, 0.6228, 0.3836], ["O", "8c", 0.0134, 0.7459, 0.2398], ["O", "8c", 0.1438, 0.0719, 0.4512]], "relaxed_in": "r²SCAN+U (U = 1.7 eV on Mn)", "starting_structure": "a calculated one from the Materials Project"}, "ground_state": {"method": "r²SCAN+U", "program": "dft", "energy_above_hull_meV_per_atom": 0, "magnetic_order": "ferromagnetic", "kind_of_order_is_decided_in_this_method": false}, "notes_on_the_results": {"notes": ["With 2% less and more volume (steps of 0.02 in ln V), and the shape and atoms relaxed, in the same magnetic order, the pressure changes by +2.87 and −2.62 GPa, which is a bulk modulus of 137 GPa. Each 1% of volume changes a by 0.31%, b by 0.32% and c by 0.37%.", "The integral of the spin density's size, which is 0.47 μB per atom, changes by −0.43% when squeezed and by +0.47% when stretched, so d ln m/d ln V is 0.22. The net moment doesn't change.", "The remaining notes are on the crystal's structure and ground state.", "The gap depends on the magnetic order: on the k-points of the final runs in r²SCAN+U, an order with opposed spins at +12.6 meV per Mn has a gap of about 1.3 eV, where the given order has none.", "The crystal comes out as a metal with its U, which suits insulators: a U favours moments, and an order of charges or orbitals that would open a gap can be missed."]}, "run_times": {"this_property": ["r²SCAN+U relaxation in a fixed cell, 8 runs (18 atoms, 400 k-points, spin-polarised): from 44 s (2 steps) to 2.9 min (5 steps) on 16 vCPUs, summing to 10 min."]}}